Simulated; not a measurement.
{"formula": "Hf2CoCu", "space_group": "Fm-3m", "property": "optical response and colour of a metal", "method": {"name": "r²SCAN", "program": "dft", "known_error": "In our tests on 21 metals, its reflectance near 633 nm missed the measured one by 4 percentage points in the median, but by 19 to 28 in copper, TiN and AuAl₂, and in an earlier test by 38 in VN."}, "notes": ["The spectrum is that of independent particles, without local fields or spin–orbit coupling. The free electrons' damping isn't calculated, but taken as 0.1 eV. The transitions between bands are smeared by 0.1 eV, and their lifetimes, which would smooth peaks and dips, are left out.", "A reflectance is a flat surface's at normal incidence, and the colour is that of its mirror reflection in daylight. They and ε are means over polarisations. The film is free-standing and has that mean ε, and the sunlight is AM1.5G. The sphere is far smaller than the wavelength, and a value for a range is a mean over photon energy. The dip is the lowest clear local minimum from 390 to 750 nm, and its place is only rough.", "r²SCAN puts the filled d bands of Cu too high, so any transitions from them begin too low, in a true metal by some tenths of an eV. These are the figures of the magnetic order that is given, and can change much with that order. The plasma energy and colour can be far off if the moments are false.", "The lowest plasmon is taken as the first energy at which ε₁ rises through zero with an ε₂ under 2, or under 5 if that zero is sharp. The strongest peak of energy loss can lie far higher. Over 8 eV ε₁ often grazes zero, so the plasmon can be many eV wide, and another zero could have counted. Its energy hasn't been tested against measurement.", "The remaining notes are on the crystal's structure and ground state.", "r²SCAN puts the magnetic metals Cr, Fe and Co too low in energy beside many of their compounds, so one that has been made can seem unstable, most of all where that element is among its competing phases.", "r²SCAN can give a metal moments that are too large, or that the real one lacks, and can choose the wrong order."], "structure": {"cell": {"a": 6.395}, "sites": [["Hf", "8c", 0.25, 0.25, 0.25], ["Co", "4a", 0, 0, 0], ["Cu", "4b", 0.5, 0.5, 0.5]], "relaxed_in": "r²SCAN", "starting_structure": "a calculated one from the Alexandria database"}, "values": {"unscreened_plasma_energy_of_free_electrons_eV": 4.41, "lowest_plasmon_eV": 15.49, "interband_onset_eV": null, "reflectance_percent": {"450 nm": 42, "550 nm": 46, "633 nm": 52, "650 nm": 51}, "permittivity_at_633_nm": {"ε1": 1.1, "ε2": 19}, "dip_in_reflectance": {"wavelength_nm": 390, "reflectance_percent": 40}, "interband_ε2": {"0.5 eV": 29, "0.75 eV": 41, "1 eV": 32, "1.25 eV": 24, "1.5 eV": 16, "2 eV": 18, "3 eV": 12, "5 eV": 11}, "colour_CIELAB": {"L*": 74, "a*": 4, "b*": 5, "C*": 7}, "sunlight_absorbed_by_an_opaque_piece_percent": 46, "daylight_through_a_10_nm_film_percent": 31, "absorption_of_a_small_sphere_in_water_um2_per_um3": {"400 to 700 nm": 16, "700 to 1350 nm": 6.7}, "mean_interband_ε2_from_800_to_2500_nm": 30}, "ground_state": {"method": "r²SCAN", "program": "dft", "energy_above_hull_meV_per_atom": 56, "magnetic_order": "ferromagnetic"}, "notes_on_the_results": {"notes": ["The mean ε₁ first rises through zero at 1.58 eV, but with an ε₂ of 15 that is too damped to count as a plasmon. The lowest zero that is sharp, or has little loss, is the plasmon at 15.49 eV.", "Up to 8 eV, the mean ε₂ of the transitions between bands has a local peak of 41 at 0.8 eV. It is already over 1 at 0.3 eV, the lowest energy that is looked at, so no onset is given. A clear window, in which it stays under 1 just above the plasmon, is looked for only where the plasmon lies under 5 eV.", "The absorption of a small sphere of it in water has no strong, clear peak between 0.5 and 5 eV, but rises to 43 μm² per μm³ by 5 eV. The sphere's plasmon needs ε₁ near −3.5 and a small ε₂."]}, "run_times": {"this_property": ["r²SCAN single point with independent-particle optics (4 atoms, 15×15×15 k-mesh, 82 bands, k·p interpolation between the k-points, spin-polarised): 2.0 min on 4 vCPUs (Intel Xeon)."]}}